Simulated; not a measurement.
{"formula": "Hf3Co8Cu", "space_group": "R3m", "property": "vacancy", "of": {"defect": "Cu vacancy", "charge": 0}, "method": {"name": "r²SCAN supercell, relaxed in a fixed cell", "program": "dft", "known_error": "In 25 pure metals the vacancy's energy was 0.3 eV from the measured one on average and up to 1.1 eV off; no alloy or metallic compound was checked, and of magnetic compounds only two oxides, whose O vacancies were 0.3 and 0.9 eV too high."}, "notes": ["It is in a ferromagnetic supercell of 48 atoms that repeats every 9.6 Å.", "In the compound the chemical potential of Cu is at most its element's, and wherever it is lower, the vacancy costs less by as much.", "The values leave out spin–orbit coupling.", "The remaining notes are on the crystal's structure and ground state.", "r²SCAN puts the magnetic metals Cr, Fe and Co too low in energy beside many of their compounds, so one that has been made can seem unstable, most of all where that element is among its competing phases.", "r²SCAN can give a metal moments that are too large, or that the real one lacks, and can choose the wrong order."], "values": {"formation_energy_with_its_atom_put_in_its_element_eV": 1.75, "the_same_with_no_atom_moved_eV": 1.88, "element_as": "fcc Cu (space group Fm-3m)", "change_of_net_moment_muB": -0.6}, "structure": {"cell": {"a": 4.816, "c": 23.523}, "sites": [["Hf", "3a", 0, 0, 0], ["Hf", "3a", 0, 0, 0.129], ["Hf", "3a", 0, 0, 0.5144], ["Co", "3a", 0, 0, 0.3171], ["Co", "3a", 0, 0, 0.8175], ["Co", "9b", 0.1666, 0.8334, 0.4], ["Co", "9b", 0.1652, 0.8348, 0.9016], ["Cu", "3a", 0, 0, 0.6343]], "relaxed_in": "r²SCAN", "starting_structure": "a calculated one from the Alexandria database"}, "ground_state": {"method": "r²SCAN", "program": "dft", "energy_above_hull_meV_per_atom": 38, "magnetic_order": "ferromagnetic"}, "notes_on_the_results": {"notes": ["Relaxing moves the nearest atoms: 12 Co by 0.04 Å outwards on average; 4 Hf by 0.06 to 0.28 Å inwards.", "A learned potential (PET-OMat) gave DFT its first guess, and found no other low minimum by pushing the atoms around this vacancy."]}, "run_times": {"this_property": ["The learned potential PET-OMat, relaxations of a supercell with a vacancy (47 atoms, 1 defect position): 25 s on 16 vCPUs (Intel Xeon).", "r²SCAN relaxation in a fixed cell, 2 runs (3×3×3 k-mesh, spin-polarised, 5 steps): 60 s (48 atoms) and 73 s (47 atoms) on 16 vCPUs (AMD EPYC).", "r²SCAN single point, 3 runs (spin-polarised): from 55 s (12 atoms, 864 k-points) to 3.8 min (47 atoms, 6×6×6 k-mesh) on 16 vCPUs (AMD EPYC), summing to 5.7 min.", "r²SCAN single point (12 atoms, 108 k-points, spin-polarised): 25 s on 4 vCPUs (Intel Xeon).", "Together these used 2.2 vCPU-hours.", "Its runs, timed or not, include those on the perfect crystal, but not any shared ones behind its element's energy."]}}